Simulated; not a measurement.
{"formula": "Ca2ZrS4", "space_group": "Pbam", "property": "band gap's change with temperature", "method": {"name": "the non-adiabatic theory of Allen, Heine and Cardona, with r²SCAN's electrons and harmonic phonons from displaced atoms in a supercell", "program": "VASP 6.6.1, with our DFT code for the Born charges and the electronic permittivity; UPET 0.3.1 for the learned potentials; phonopy 4.13.0 to test the phonons; and our own scripts for the force constants, the longest polar waves and Fröhlich's estimate", "known_error": "In our tests on tetrahedral group IV, III–V and II–VI semiconductors, 12 slopes near 300 K were typically 12% off measurement, mostly too gentle, and 15 zero-point shifts 40% off (most against the values in Miglio et al., arXiv:2011.12765), mostly too large in size, but other crystals may err far more: in LiH the method missed nearly all of the gap's measured fall from 0 to 300 K."}, "notes": ["The phonons were calculated in one supercell, of 56 atoms and with one wave vector for its electrons, and interpolated to a mesh of 12×6×20, with a correction for longer polar waves.", "A broadening of the levels by 20 meV leaves the polar phonons' part of the slope unsure by about 20%, and usually too steep.", "Each shift, and each change of the cell, is from the static crystal, whose atoms are at rest. A band edge's shift is positive upward in energy. The edges' wave vectors are the ground state's, and a real or warm crystal may order its valleys otherwise. Excitons, spin–orbit coupling and the phonons' anharmonicity are left out.", "Fröhlich's binding, αħω, is what the field of the polar phonons alone would give a carrier at its band edge, and is only for comparison. Its mass is the square of the mean of √m over directions and over the edge's bands, a polar phonon's energy from the edge.", "The remaining notes are on the crystal's structure and ground state.", "The gap in r²SCAN is typically 20 to 30% too narrow, by our tests."], "caution": "Some of these results are doubtful; see the notes after them.", "values": {"slope_at_300_K_meV_per_K": null, "zero_point_shift_meV": null, "shift_at_300_K_meV": null}, "structure": {"cell": {"a": 6.999, "b": 11.764, "c": 3.888}, "sites": [["Ca", "4g", 0.0943, 0.3169, 0], ["Zr", "2b", 0, 0, 0.5], ["S", "4g", 0.238, 0.0453, 0], ["S", "4h", 0.1213, 0.7965, 0.5]], "relaxed_in": "r²SCAN", "starting_structure": "a calculated one from the Alexandria database"}, "ground_state": {"method": "r²SCAN", "program": "our DFT code", "energy_above_hull_meV_per_atom": 23, "band_gap_eV": 1.6, "magnetic_order": "none"}, "notes_on_the_results": {"notes": ["No value is given.", "In r²SCAN a phonon branch is imaginary or nearly so between the wave vectors that were calculated.", "Either the crystal is close to a distortion or the interpolation fails, and harmonic averages can't be trusted.", "The run's numbers follow all the same, and may be far off.", "At a fixed lattice, zero-point motion moves the valence edge (at Γ) by +89 meV and the conduction edge (at Γ) by −89, and so the gap by −178.", "At 300 K these are +69, −137 and −206 meV.", "For comparison, the long-range field of polar phonons alone would bind a hole by 86 meV (α = 2.5, with ⟨√m⟩² = 0.93 electron masses), and an electron by 85 meV (α = 2.4, with ⟨√m⟩² = 0.93 electron masses).", "That is Fröhlich's αħω, with ε∞ = 6.0, ε₀ = 28.9 and a mean polar phonon of 35 meV.", "The phonons' mean energy is 25 meV.", "The atoms' root mean square displacements along one axis at 0 and 300 K are, in pm: S 5.2 and 9.6; Ca 5.5 and 11.2; Zr 4.3 and 12.3.", "The crystal distorts, or has imaginary modes at rest or under a slight strain, in the learned potential PET-OMAD, which relaxes the structure in place of DFT.", "The thermal expansion is left out, since in the learned potential PET-MAD, which relaxes the structure in place of DFT, the crystal's phonons, averaged over its pulls and pushes, have an imaginary mode of 28i cm⁻¹.", "It may be unstable, or turn so under a slight strain, but a potential can also invent such a mode.", "Without the expansion there are no totals.", "At a fixed lattice, the gap changes by −0.297 meV/K near 300 K.", "None of these shifts is settled.", "Halving that mesh moves the shifts at 0 and 300 K by 25 and 32 meV, and the slope by 0.01 meV/K, so they are rough.", "Some phonons come out imaginary or next to zero from the interpolation, and the imaginary ones are left out.", "A second run, in a wider supercell, could outlast the 20 hours that a run is given here.", "In VASP's runs for the vibrations, the gap between the wave vectors of the ground state's edges is 1.60 eV before any shift.", "The remaining notes are on the crystal's structure and ground state.", "Another structure of this formula, one from our own calculations in space group Cmmm, lies 21 meV per atom below the crystal."]}, "run_times": {"this_property": ["Our DFT code, r²SCAN single point (14 atoms, 48 k-points): 23 s on 4 vCPUs (Intel Xeon).", "Our DFT code, r²SCAN DFPT permittivity and Born charges with their ground state (14 atoms, 48 k-points, further k-points of its own for the field's response): 43 s on 16 vCPUs (AMD EPYC).", "The learned potential PET-OMAD, relaxation, and quasi-harmonic phonons in supercells (14-atom unit cell): 2.2 min on 4 vCPUs (Intel Xeon).", "The learned potential PET-MAD, relaxation, and quasi-harmonic phonons in supercells (14-atom unit cell): 3.7 min on 4 vCPUs (Intel Xeon)."]}}